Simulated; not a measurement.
{"formula": "Na5Er4Si4O16F", "space_group": "I-4", "property": "lattice thermal conductivity", "of": {"temperature_K": 300}, "method": {"name": "the phonons' Boltzmann equation with three-phonon, four-phonon and isotope scattering, and wave-like tunnelling between branches, on forces from r²SCAN", "program": "Our DFT code, phono3py 4.13 and FourPhonon 1.3, with our own scripts for the force constants", "known_error": "In our test of r²SCAN near 300 K on 44 crystals that are bonded in three dimensions, it lay typically 13% above single crystals' measured values and 50% above polycrystals', and one in ten was off by a factor of 2."}, "notes": ["The crystal is taken as perfectly ordered, and any mixing of its elements on one kind of site, as in a solid solution, would usually lower the conductivity, and greatly if their masses differ widely.", "The conductivity is a mean over directions, for the perfect lattice as it is at 0 K, whether or not that survives to this temperature.", "The force constants were fitted to the forces in 70 randomly displaced supercells, with Born charges found by perturbation theory in our DFT code with r²SCAN.", "The strongest bonds set the cubic forces' share, which says little of a loosely held atom.", "The carriers' medians are weighted by the heat that each mode carries, and that of the free path needn't be the product of the other two. These medians follow whichever modes still carry the heat, so more scattering can raise them.", "Branches are counted from the lowest at each wavevector.", "The phonons' mesh has 162 wavevectors, and a listed mode's share of the heat is that of all its equivalent wavevectors together. The modes nearest Γ also stand for the longer waves that the mesh misses, so their shares, and those of the lowest frequencies, depend on the mesh. The four-phonon rates are sampled at random, so the lifetime and share of a mode that is scattered mostly that way can be far off.", "Tunnelling between branches is in the conductivity, and is left out of the shares of the heat and of the medians.", "The 4f levels of Er, which scatter phonons and hold heat in a real crystal, are left out.", "An element's sites are numbered in the order in which the structure lists them.", "Wavevectors q are in the reciprocal axes of the conventional cell.", "Our tests of these vibrations against measurement had no crystal with a partly filled 4f shell in the core.", "The remaining notes are on the crystal's structure and ground state.", "Er is calculated as trivalent, with its 4f electrons held in the core, so their moment and levels are left out. Its PAW file is pslibrary's, regenerated with an added f projector that was set by agreement with VASP.", "The gap in r²SCAN is usually too narrow, but the 4f levels that are left out, above all Pr's and Tb's, can really lie inside a wide gap, and make the real one narrower still."], "structure": {"cell": {"a": 11.449, "c": 5.369}, "sites": [["Na", "2a", 0, 0, 0], ["Na", "8g", 0.0893, 0.3948, 0.4911], ["Er", "8g", 0.1151, 0.8185, 0.4755], ["Si", "8g", 0.1043, 0.2469, 0.9884], ["O", "8g", 0.0331, 0.2057, 0.7409], ["O", "8g", 0.0489, 0.1852, 0.2339], ["O", "8g", 0.1107, 0.3882, 0.016], ["O", "8g", 0.2038, 0.7623, 0.0709], ["F", "2b", 0, 0, 0.5]], "relaxed_in": "r²SCAN", "starting_structure": "a calculated one from the Materials Project"}, "values": {"conductivity_W_per_m_K": 1.9, "conductivity_by_axis_W_per_m_K": {"a": 1.7, "b": 1.7, "c": 2.4}, "isotopically_pure_conductivity_W_per_m_K": 1.9, "conductivity_in_100_nm_grains_W_per_m_K": 1.6, "conductivity_by_axis_within_one_100_nm_grain_W_per_m_K": {"a": 1.5, "b": 1.5, "c": 1.9}, "frequency_below_which_heat_is_carried_in_100_nm_grains_cm-1": {"50%": 56, "90%": 227}, "percent_of_heat_by_the_lowest_three_branches_in_100_nm_grains": 76, "lattice_thermal_diffusivity_mm2_per_s": 0.74, "isochoric_heat_capacity_MJ_per_m3_K": 2.61, "heat_carriers": {"median_free_path_nm": 21, "median_speed_km_per_s": 2.9, "median_lifetime_ps": 5.5, "percent_of_heat_capacity_that_carries_half_the_heat": 0.43}, "frequency_below_which_heat_is_carried_cm-1": {"50%": 54, "90%": 196}, "percent_of_heat_by_frequency_cm-1": {"0 to 50": 42, "50 to 100": 42, "100 to 150": 3, "150 to 200": 3, "200 to 250": 3, "250 to 300": 2, "over 300": 4}, "percent_of_heat_by_branch": {"1": 24, "2": 33, "3": 25, "4": 1, "5": 1, "6": 1, "7 to 90": 15}, "modes_that_carry_the_most_heat": [{"branch": 3, "at": "q = (1/3, 0, 1/9)", "equivalent_wavevectors": 8, "frequency_cm-1": 67, "speed_km_per_s": 4.8, "lifetime_ps": 5.2, "percent_of_heat": 8.2}, {"branch": 3, "at": "q = (1/3, 0, 0)", "equivalent_wavevectors": 4, "frequency_cm-1": 56, "speed_km_per_s": 5.2, "lifetime_ps": 5.8, "percent_of_heat": 7.0}, {"branch": 3, "at": "q = (0, 0, 1/9)", "equivalent_wavevectors": 2, "frequency_cm-1": 44, "speed_km_per_s": 6.0, "lifetime_ps": 14, "percent_of_heat": 6.4}, {"branch": 2, "at": "q = (1/3, 0, 0)", "equivalent_wavevectors": 4, "frequency_cm-1": 31, "speed_km_per_s": 3.0, "lifetime_ps": 16, "percent_of_heat": 6.4}, {"branch": 2, "at": "q = (1/3, 0, 1/9)", "equivalent_wavevectors": 8, "frequency_cm-1": 41, "speed_km_per_s": 3.2, "lifetime_ps": 8.6, "percent_of_heat": 5.9}, {"branch": 1, "at": "q = (1/3, 0, 1/9)", "equivalent_wavevectors": 8, "frequency_cm-1": 36, "speed_km_per_s": 2.9, "lifetime_ps": 9.2, "percent_of_heat": 5.3}, {"branch": 1, "at": "q = (1/3, 0, 0)", "equivalent_wavevectors": 4, "frequency_cm-1": 29, "speed_km_per_s": 3.0, "lifetime_ps": 12, "percent_of_heat": 4.7}, {"branch": 2, "at": "q = (1/3, 1/3, 1/9)", "equivalent_wavevectors": 8, "frequency_cm-1": 51, "speed_km_per_s": 2.9, "lifetime_ps": 6.8, "percent_of_heat": 3.4}], "heat_capacity_weighted_anharmonic_linewidth_percent_of_frequency": 3.4, "cubic_forces_at_classical_thermal_displacements_percent_of_harmonic": 14, "four_phonon_percent_of_heat_carrying_phonons_scattering": 16, "tunnelling_percent_of_conductivity": 28}, "ground_state": {"method": "r²SCAN", "program": "our DFT code", "energy_above_hull_meV_per_atom": 3, "magnetic_order_without_4f_moments": "none"}, "notes_on_the_results": {"notes": ["The conductivity would be 16% higher without four-phonon scattering, and unchanged in the relaxation-time approximation.", "Our own correction for the longest sound waves, which phono3py's mesh samples poorly, gives 15% of the conductivity.", "The grains' walls are taken to scatter every phonon. The conductivity in grains includes 0.53 W/(m K) of tunnelling, which was calculated again with the walls' scattering added to the modes' widths. The values by axis within one grain include tunnelling.", "Tunnelling isn't calculated again for the mean values without four-phonon scattering and with one isotope of each element, but is held at 0.53 W/(m K).", "By the fitted force constants, the lowest optical mode at Γ is 88 cm⁻¹, with 62% of its kinetic energy on Na (42% on Na2 and 20% on Na1) and 26% on Er; and the lowest mode of the waves that double the cell, at q = (1/2, 1/2, 0), is 51 cm⁻¹, moving the atoms mostly along c, with 67% of its kinetic energy on Er and 19% on O. A mode can be low because its atoms are heavy, so these shares needn't show which atom is held most loosely.", "A separate calculation of its harmonic spectrum, by frozen waves, found no imaginary mode at its own wavevectors."]}, "run_times": {"this_property": ["Drawing of randomly displaced supercells: 4 s on 4 vCPUs (AMD EPYC).", "Our DFT code, r²SCAN single point, 74 runs: from 10 s (90 atoms, 6 k-points) to 42 s (150 atoms, 2×2×2 k-mesh) on 16 vCPUs, summing to 28 min.", "Our DFT code, r²SCAN DFPT permittivity and Born charges with their ground state (30 atoms, 24 k-points): 1.8 min on 16 vCPUs (AMD EPYC).", "phono3py and FourPhonon, phonon Boltzmann transport with three-phonon scattering and randomly sampled four-phonon processes, after a fit of force constants to given forces (30 atoms, 162 three-phonon q-points): 6.3 min on 16 vCPUs (AMD EPYC).", "Together these used 9.5 vCPU-hours."]}}